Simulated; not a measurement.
{"material": "Pm-3m AuZn(110) on Fm-3m ScB₁₂(110)", "family": "joints between two conductors", "design": {"substrate": "ScB12", "film": "AuZn", "fit": 1}, "method": "One abrupt interface between two stoichiometric slabs in vacuum, at 0 K, with the film strained to the substrate. Indices are on the axes of each space group's standard setting. Each crystal was relaxed beforehand in r²SCAN+rVV10 in VASP. The learned potential PET-MAD ranked its faces and endings, and with D3 chose the arrangement, and but for magnetic metals and some other magnets set the film's thinning and inner displacements and each slab's far face, which DFT holds as they are. r²SCAN+rVV10 in our DFT code (PAW, 480 eV, dipole correction) relaxed up to 6 Å on each side of the interface, and the same atoms of each slab alone, for up to three pairs of endings. The values are those of the pair with the highest work of separation less the cost of its two cuts, which is the potential's less what the bare slabs gain in DFT.", "check_against_measurements": {"summary": "The works were compared with published values for 30 pairs. The 6 pairs of solid elements, whose values rest on estimated surface energies, were 0.27 J/m² off (root mean square), but the 24 of a metal on a carbide, nitride or boride, mostly measured as liquid drops and then raised by 28% (the median by which the solid metals' calculated surface energies exceed their liquids' measured surface tensions), were 1.3 J/m² too high on average, and their differences hardly beat predicting none (1.15 against 1.26 J/m²). The work functions of 41 faces, nearly all of elements, were 0.31 eV off, and 0.11 eV too low on average. Works between other compounds, and the distance, are unchecked. About a fifth of the library was added after this comparison: most of its magnets, ordered alloys and semimetals, every crystal of over 24 atoms, and those with Pr, Nd or a noble gas.", "properties": {"work of separation": {"bar": "missed, with an error in a change of 1.18 J/m², against a bar of 0.45 and 1.44 for predicting no change", "least_change_taken_as_resolved": "1.45 J/m²"}, "contact potential": {"bar": "missed, with an error in a change of 0.41 eV, against a bar of 0.30 and 0.82 for predicting no change", "least_change_taken_as_resolved": "0.45 eV"}}}, "warnings": ["Nothing tests how far the two crystals would react in time, or whether this interface could be grown. Other faces, endings or oxygen contents can give very different values."], "caution": "Some of these results are doubtful; see the notes after them.", "substrate": {"formula": "ScB12", "space_group": "Fm-3m", "lattice_lengths_A": [7.398, 7.398, 7.398], "face": "(110)", "cells_in_the_ending": 1, "outer_planes_before_relaxing": "ScB₂, B₅ at 0.9 Å, B₅ at 1.7 Å, ScB₂ at 2.6 Å", "on_the_relaxed_bare_face": "each element's outermost atom lies at a depth of 0.0 Å for Sc and 0.2 Å for B", "bare_work_function_eV": 3.92}, "film": {"formula": "AuZn", "space_group": "Pm-3m", "lattice_lengths_A": [3.14, 3.14, 3.14], "face": "(110)", "cells_in_the_ending": 1, "outer_planes_before_relaxing": "AuZn, AuZn at 2.2 Å", "on_the_relaxed_bare_face": "each element's outermost atom lies at a depth of 0.0 Å for Zn and 0.0 Å for Au", "note": "The lattice lengths are the unstrained crystal's, and the bare levels the strained film's.", "bare_work_function_eV": 4.95}, "fit": "3 cells of AuZn(110) on 1 of ScB₁₂(110), with [1-11] along [1-10], in 38.7 Å² and 88 atoms; the film is strained by −3.8% and −3.8% in the plane and +4.7% along its normal", "values": {"work_of_separation_J_per_m2": 2.62, "shortest_distance_across_A": 2.2, "contact_potential_eV": 1.03}, "standard_errors": {}, "definitions": {"work_of_separation_J_per_m2": "The energy to part the interface into two relaxed slabs, with the film still strained.", "shortest_distance_across_A": "The shortest distance between an atom of the substrate and one of the film.", "contact_potential_eV": "The film's work function less the substrate's, on the bare faces that join."}, "search": ["the learned potential PET-MAD, with D3's dispersion, relaxed 32 placings of 2 pairs of endings, and has a work of separation of 2.70 J/m² for this one", "ScB₁₂ ends, before relaxing and in one cell of its face, in ScB₂, B₅ at 0.9 Å, B₅ at 1.7 Å, ScB₂ at 2.6 Å", "AuZn ends, before relaxing and in one cell of its face, in AuZn, AuZn at 2.2 Å"], "other_endings": ["in the same DFT with ScB₁₂ ending in B₅, B₅ at 0.9 Å, ScB₂ at 1.8 Å, B₅ at 2.6 Å, which ranks 0.09 J/m² behind: contact potential −0.40 eV and work of separation 2.26 J/m², with a bare work function of 5.35 eV for ScB₁₂ and Zn–B nearest across (its joined cell's furthest atom, of Zn, moved 0.47 Å)"], "bonding": "shortest distance across 2.20 Å (Au–B, the film's atom first); contacts within 1.17 times their covalent radii and 0.7 Å of both atoms' shortest: Au–B 12.9 per nm² at 2.20–2.40 Å, Zn–B 10.3 per nm² at 2.27–2.31 Å, Zn–Sc 2.6 per nm² at 2.66 Å", "structure": {"cell_A": [[5.231, 0.0, 0.0], [0.0, 7.398, 0.0], [0.0, 0.0, 35.84]], "symbols": "B B B B B B B B B B Sc B B B B B B B B B B B B Sc B B B B B B B B B B B B Sc B B B B B B B B B B B B Sc B B Au Zn Au Zn Au Zn Au Zn Au Zn Au Zn Au Zn Au Zn Au Zn Au Zn Au Zn Au Zn Au Zn Au Zn Au Zn Au Zn Au Zn Au Zn", "substrate_atoms": 52, "positions_from_the_learned_potential_A": [[3.07, 7.4, 6.57], [4.29, 2.86, 6.58], [0.62, 5.24, 6.6], [4.29, 4.54, 6.57], [0.63, 2.18, 6.62], [3.46, 1.48, 7.21], [1.66, 6.46, 6.96], [3.45, 5.92, 7.22], [1.66, 0.95, 6.96], [0.4, 3.71, 7.27], [2.59, 3.7, 8.29], [4.25, 7.4, 7.94], [0.72, 0.0, 8.07], [0.18, 3.7, 9.0], [1.71, 6.2, 8.94], [3.46, 1.33, 8.97], [1.71, 1.2, 8.95], [3.47, 6.07, 8.98], [0.89, 5.02, 9.85], [4.35, 2.5, 9.81], [0.89, 2.38, 9.85], [4.35, 4.9, 9.81], [2.7, 7.4, 9.82], [0.0, 0.0, 10.7], [1.77, 3.7, 10.7], [3.46, 3.7, 10.7], [2.63, 0.0, 11.53], [4.39, 2.49, 11.6], [0.92, 4.95, 11.62], [4.38, 4.9, 11.6], [0.93, 2.45, 11.62], [3.5, 1.29, 12.37], [1.77, 6.11, 12.47], [3.5, 6.1, 12.36], [1.77, 1.29, 12.47], [0.09, 3.7, 12.54], [2.69, 3.69, 13.15], [4.33, 7.4, 13.19], [0.79, 0.0, 13.16], [0.22, 3.7, 14.28], [1.62, 6.34, 14.26], [3.41, 1.27, 14.11], [1.62, 1.05, 14.27], [3.4, 6.11, 14.1], [0.7, 5.16, 15.15], [4.28, 2.44, 14.97], [0.72, 2.26, 15.15], [4.24, 4.95, 14.99], [2.72, 7.39, 15.08], [5.11, 7.39, 15.53], [1.6, 3.71, 15.47], [3.26, 3.69, 15.61], [2.93, 3.69, 29.13], [2.05, 6.16, 29.27], [1.18, 4.93, 26.78], [3.8, 4.93, 26.83], [2.93, 3.7, 24.49], [2.05, 6.16, 24.49], [1.12, 4.91, 22.11], [3.71, 4.85, 22.23], [2.84, 3.73, 19.42], [1.86, 6.15, 19.82], [1.12, 5.09, 17.44], [3.81, 5.04, 17.23], [4.67, 6.16, 29.13], [3.8, 1.23, 29.27], [2.93, 7.39, 26.78], [0.31, 7.39, 26.83], [4.67, 6.16, 24.49], [3.8, 1.23, 24.49], [2.91, 7.38, 22.22], [0.29, 7.37, 22.17], [4.42, 6.05, 20.05], [3.93, 1.32, 19.89], [2.72, 0.01, 17.32], [0.17, 0.07, 18.17], [1.18, 1.22, 29.13], [0.31, 3.69, 29.27], [4.67, 2.46, 26.78], [2.06, 2.46, 26.83], [1.18, 1.23, 24.49], [0.31, 3.7, 24.49], [4.79, 2.46, 22.18], [2.19, 2.54, 22.2], [1.38, 1.32, 20.04], [0.22, 3.66, 19.66], [4.33, 2.33, 17.29], [1.7, 2.43, 17.27]], "relaxed_positions_A": [[3.07, 7.4, 6.57], [4.29, 2.86, 6.58], [0.62, 5.24, 6.6], [4.29, 4.54, 6.57], [0.63, 2.18, 6.62], [3.46, 1.48, 7.21], [1.66, 6.46, 6.96], [3.45, 5.92, 7.22], [1.66, 0.95, 6.96], [0.4, 3.71, 7.27], [2.59, 3.7, 8.29], [4.25, 7.4, 7.94], [0.72, 0.0, 8.07], [0.18, 3.7, 9.0], [1.71, 6.2, 8.94], [3.46, 1.33, 8.97], [1.71, 1.2, 8.95], [3.47, 6.07, 8.98], [0.89, 5.02, 9.85], [4.35, 2.5, 9.81], [0.89, 2.38, 9.85], [4.35, 4.9, 9.81], [2.7, 7.4, 9.82], [0.0, 0.0, 10.7], [1.77, 3.7, 10.7], [3.46, 3.7, 10.7], [2.62, 0.0, 11.53], [4.36, 2.49, 11.61], [0.91, 4.88, 11.65], [4.37, 4.91, 11.6], [0.9, 2.52, 11.65], [3.51, 1.29, 12.41], [1.79, 6.08, 12.43], [3.52, 6.11, 12.4], [1.78, 1.32, 12.42], [-0.03, 3.7, 12.59], [2.64, 3.71, 13.14], [4.43, 7.4, 13.11], [0.88, -0.0, 13.1], [-0.06, 3.7, 14.34], [1.74, 6.28, 14.19], [3.56, 1.08, 14.2], [1.75, 1.12, 14.18], [3.55, 6.31, 14.19], [0.87, 5.1, 15.06], [4.42, 2.27, 15.09], [0.89, 2.31, 15.04], [4.39, 5.12, 15.06], [2.62, 7.4, 15.15], [5.28, 7.4, 15.52], [1.79, 3.69, 15.47], [3.53, 3.7, 15.47], [2.71, 3.65, 29.16], [1.84, 6.12, 29.3], [0.96, 4.89, 26.81], [3.58, 4.89, 26.86], [2.71, 3.66, 24.52], [1.84, 6.13, 24.52], [0.92, 4.87, 22.05], [3.52, 4.82, 22.27], [2.62, 3.69, 19.49], [1.59, 6.12, 19.78], [1.14, 5.02, 17.36], [3.79, 5.03, 17.28], [4.45, 6.12, 29.16], [3.58, 1.19, 29.3], [2.71, 7.36, 26.81], [0.09, 7.36, 26.86], [4.45, 6.13, 24.52], [3.58, 1.19, 24.52], [2.67, 7.35, 22.26], [0.05, 7.32, 22.17], [4.14, 6.03, 20.04], [3.72, 1.28, 19.88], [2.61, 0.0, 17.35], [-0.01, 0.01, 18.19], [0.96, 1.19, 29.16], [0.09, 3.66, 29.3], [4.45, 2.42, 26.81], [1.84, 2.43, 26.86], [0.97, 1.19, 24.52], [0.09, 3.66, 24.52], [4.59, 2.42, 22.18], [2.0, 2.51, 22.21], [1.16, 1.3, 20.05], [0.01, 3.66, 19.59], [4.1, 2.37, 17.38], [1.44, 2.37, 17.28]], "largest_force_eV_per_A": 0.05}, "notes_on_the_results": {"warnings": ["ScB₁₂ has few states at its Fermi level, which its faces, strain or doping can therefore move, and it's calculated without spin–orbit coupling."]}, "run_times": ["structure search with the learned potential PET-MAD and D3 (88 atoms): 229 s on 16 vCPUs (Intel Xeon).", "r²SCAN+rVV10 relaxation of a slab in our DFT code, 5 runs (36 to 88 atoms): 30 to 623 s each on 16 vCPUs (AMD EPYC, Intel Xeon).", "r²SCAN+rVV10 single point of a slab in our DFT code, 5 runs (36 to 88 atoms): 49 to 390 s each on 16 vCPUs (AMD EPYC, Intel Xeon)."]}